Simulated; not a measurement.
{"material": "amorphous La₂Si₂O₇", "defect": "Al in place of Si", "method": "These results are calculated by density functional theory, in the hybrid HSE06 unless a key names another functional. The film is modelled by 6 periodic cells, with no surface, which were chosen from 8 for a low energy, a wide gap and few dangling bonds. First the learned potential PET-MAD-S 1.6 quenched them from the melt at about 70 K/ps, with springs to keep hot anions from pairing. r²SCAN then aged each by keeping whichever of over 100 local disturbances lowered it, and r²SCAN+rVV10 relaxed it to zero stress. Plain r²SCAN then relaxed its atoms once more. Each site is a random Si atom of a cell. The film only relaxes about the defect, and isn't melted or annealed with it, so an impurity that was there during growth may be bonded otherwise. Our plane-wave PAW DFT code relaxed each charge at fixed volume and spin, first in r²SCAN (500 eV) from distorted starts and from the neighbouring charges' structures, and then in HSE06 (450 eV) from the best of those, at Γ. Spin–orbit coupling and zero-point motion are left out. Charged cells have Kumagai and Oba's correction, and vertical levels that of Gake et al., both in our own code, with the film's dielectric constants from perturbation theory in r²SCAN, at Γ in one to three of its cells.", "known_error": "In our tests, mostly on vacancies, H and main-group guests in oxides and nitrides, a site's thermodynamic level in HSE06 moved by 0.05 eV in VASP at the same structures (root mean square), by 0.2 in a cell four times as large, and by 0.2 with 60% more starts, which moved a mean of six sites by 0.1. Most hardly moved, and a few by 1 eV or more. Those starts moved HSE06's vertical levels by 0.4 eV, and formation energies in both HSE06 and r²SCAN by 0.2, apart from two sites in Si₃N₄. Where we compared them, HSE06's gaps of such cells lay from about 1.5 eV under measured ones (SiO₂ and AlN) to about 1 over (Nb₂O₅), so whether a level near an edge is in a real film's gap isn't settled.", "check_against_measurements": "In HSE06, eleven vertical levels in amorphous oxides were 0.9 eV from measured absorption, photoemission and detrapping energies (root mean square), which misses our bar of 0.6, though an absorption also has the attraction that these leave out. The error in a change was 1.2 eV, against 2.1 for predicting none. HSE06's thermodynamic levels in two silicate glasses failed against redox potentials in melts: under 80% of pairs were in order, and changes were worse than predicting none. A melt compensates each charge and these cells don't, and the errors follow the defect's charge, by about 1 eV for each unit.", "definitions": "A level is the Fermi level at which two relaxed charges are equal in energy, whatever barrier lies between them. A vertical level keeps the atoms of its first charge, and has no attraction between electron and hole. Each method's edges are its own highest filled and lowest empty levels of the same cell with nothing added. They can be tail states, and they and the film's own traps can lie on the miscoordinated atoms that a fast quench leaves. U is the level at which a charge gains an electron less that at which it loses one. It is given only at sites where every carrier is on or beside the defect, and the spin on the Al changes in both steps with no bond between anions made or broken, so its mean needn't be the difference of the mean levels. A carrier counts as spread if under about half of it lies in a sphere of 15 atoms' volume. So small a cell can't hold a shallow, hydrogen-like state. A state with no unpaired electron is spin-restricted. Each method has its own state of each charge, which is the lowest that it found, except that one with a spread carrier has to be 0.7 eV lower to count, and one with a carrier trapped elsewhere 0.5 eV. Charges that weren't tried can be lower, as the film itself can trap further carriers. A bond is any contact within 0.45 Å of the covalent radii's sum that no third atom bridges at over 80°. Formation energies have the Fermi level at the method's own valence edge, and exchange atoms with fcc Al and Si. They leave out what the glass itself gained, where undoing the defect shows a gain. If the Al held all the change, its formal valence would be the charge plus 4. An atom's spin or share is that in its Voronoi cell.", "charges_tried": ["0", "−1"], "site": "1 of 6", "place_angstrom": [5.41, 2.85, 1.72], "bonds_of_the_Si_that_was_there_in_r2scan": "O at 1.60, O at 1.60, O at 1.64, O at 1.65 Å", "the_host_cells_atoms_by_number_of_bonds_in_r2scan": {"La": {"6": 1, "7": 9, "8": 8, "9": 2}, "O": {"2": 4, "3": 41, "4": 25}, "Si": {"4": 20}}, "structure_before_relaxing_made_from_the_r2scan_host": {"lattice_angstrom": [[11.653, -0.298, -0.091], [-0.302, 11.568, 0.179], [-0.093, 0.178, 11.72]], "positions_angstrom": {"La1": [3.05, 7.36, 1.51], "La2": [6.47, 0.7, 4.07], "La3": [3.47, 11.09, 6.94], "La4": [6.36, 5.7, 11.92], "La5": [8.95, 8.42, 9.09], "La6": [4.01, 3.7, 6.88], "La7": [3.03, 3.12, 10.58], "La8": [7.84, 4.84, 3.77], "La9": [9.63, 1.43, 6.59], "La10": [5.71, 7.01, 6.27], "La11": [9.17, 8.69, 0.76], "La12": [8.57, 8.97, 4.64], "La13": [1.83, 1.69, 4.44], "La14": [5.5, 8.92, 10.52], "La15": [0.8, 5.25, 5.15], "La16": [1.0, 9.19, 10.08], "La17": [8.25, 2.03, 0.75], "La18": [0.55, 9.43, 4.1], "La19": [9.4, 4.16, 9.6], "La20": [11.39, 0.55, 10.9], "O21": [3.84, 5.47, 2.42], "O22": [8.76, 4.33, 6.16], "O23": [4.44, 1.96, 8.68], "O24": [2.73, 4.1, 4.5], "O25": [10.22, 10.45, 3.8], "O26": [8.05, 2.73, 8.0], "O27": [0.82, 5.03, 11.79], "O28": [10.61, 6.12, 10.33], "O29": [3.31, 9.56, 11.32], "O30": [4.71, 10.83, 9.09], "O31": [1.0, 10.98, 5.93], "O32": [3.72, 4.87, 9.14], "O33": [5.69, 11.17, 6.44], "O34": [7.97, -0.02, 8.05], "O35": [0.23, 3.85, 2.39], "O36": [10.78, 2.97, 7.98], "O37": [6.52, 0.99, 10.16], "O38": [7.56, 9.22, 2.39], "O39": [1.23, 7.6, 6.42], "O40": [7.45, 6.61, 2.19], "O41": [8.63, 6.14, 8.18], "O42": [8.06, 11.12, 5.7], "O43": [10.46, 9.49, 10.63], "O44": [6.14, 7.95, 4.11], "O45": [10.28, 7.98, 2.83], "O46": [1.17, 2.32, 9.37], "O47": [5.41, 7.98, 1.34], "O48": [3.39, 6.13, 6.46], "O49": [8.51, 0.49, 2.81], "O50": [10.4, 10.99, 7.6], "O51": [1.55, 3.96, 7.16], "O52": [1.65, 11.4, 3.25], "O53": [1.45, 2.31, 0.5], "O54": [10.66, 6.03, 1.2], "O55": [1.34, 11.13, 11.65], "O56": [3.66, 11.09, 1.59], "O57": [4.09, 11.18, 4.22], "O58": [7.81, 4.11, 11.17], "O59": [0.66, 1.55, 6.87], "O60": [7.17, 2.53, 5.49], "O61": [6.12, 1.41, 1.72], "O62": [10.69, 6.03, 6.61], "O63": [3.95, 0.71, 10.83], "O64": [10.16, -0.5, 1.01], "O65": [0.85, 6.93, 3.27], "O66": [4.82, 3.41, 0.33], "O67": [7.3, 9.07, 7.2], "O68": [8.18, 6.73, 5.61], "O69": [11.04, 1.25, 2.76], "O70": [9.22, 3.16, 2.77], "O71": [10.53, 2.89, 11.73], "O72": [5.28, 4.91, 4.62], "O73": [1.35, 10.97, 8.48], "O74": [6.67, 3.88, 2.0], "O75": [4.08, 6.75, 11.0], "O76": [11.21, 8.07, 8.29], "O77": [10.62, 8.46, 5.73], "O78": [5.19, 7.18, 8.74], "O79": [3.65, 8.7, 6.68], "O80": [7.6, 7.63, 10.94], "O81": [2.58, 7.3, 8.74], "O82": [3.49, 1.66, 5.88], "O83": [9.09, 1.1, 10.24], "O84": [4.41, 2.93, 3.01], "O85": [7.55, 10.25, 10.46], "O86": [6.26, 4.59, 7.09], "O87": [11.2, 2.86, 4.73], "O88": [2.76, 9.1, 3.09], "O89": [10.27, 5.47, 3.82], "O90": [0.98, 7.61, 11.83], "Si91": [9.04, 5.86, 6.67], "Si92": [0.38, 3.47, 0.78], "Si93": [0.31, 11.45, 7.35], "Si94": [5.01, 0.74, 9.56], "Si95": [6.53, 7.95, 2.53], "Si96": [10.01, -0.03, 2.56], "Si97": [7.11, 10.66, 6.96], "Si98": [7.39, 3.51, 6.77], "Si99": [7.89, 0.19, 9.69], "Si100": [11.33, 7.54, 6.81], "Si101": [3.9, 6.44, 9.42], "Si102": [0.68, 2.85, 7.93], "Si103": [2.75, 7.46, 7.09], "Si104": [-0.1, 6.41, 11.7], "Si105": [10.93, 6.48, 2.76], "Si106": [3.11, 10.69, 3.06], "Si107": [4.08, 4.46, 3.64], "Si108": [2.93, 11.05, 11.85], "Si109": [10.71, 2.8, 3.18], "Al110": [5.41, 2.85, 1.72]}}, "gap_in_hse06_ev": 6.17, "gap_in_r2scan_ev": 4.92, "levels": [{"charges": "0/−1", "above_valence_edge_in_hse06_ev": 1.13, "below_conduction_edge_in_hse06_ev": 5.04, "above_valence_edge_in_r2scan_ev": 0.47, "notes_on_hse06": ["Here the spin changes on the atoms beside the Al, and hardly on the Al itself."]}], "vertical_levels": [{"from_charge": "0", "to_charge": "−1", "above_valence_edge_in_hse06_ev": 3.02, "below_conduction_edge_in_hse06_ev": 3.15}], "states_in_hse06": [{"charge": "0", "unpaired_electrons": 1, "carriers": "on or beside the defect", "lowest_of_the_charges_tried_at_fermi_levels": "below 1.13 eV", "formation_energy_in_r2scan_ev": 2.64, "bonds_of_the_added_Al": "O at 1.70, O at 1.73, O at 1.77, O at 1.77 Å", "atoms_with_most_spin": [{"atom": "O61", "spin": 0.76, "from_the_added_atom_angstrom": 1.8, "bonds": "Al at 1.77, La at 2.53, La at 2.58 Å"}, {"atom": "O74", "spin": 0.22, "from_the_added_atom_angstrom": 1.8, "bonds": "Al at 1.77, La at 2.37, La at 2.53, La at 2.65 Å"}], "other_minima": [{"uncorrected_energy_over_this_in_hse06_ev": 0.43, "unpaired_electrons": 1}], "unpaired_electrons_tried_in_either_method": [1], "starts": {"HSE06": 3, "r²SCAN": 9}, "largest_force_ev_per_angstrom": 0.034, "relaxed_positions_of_atoms_that_moved_over_0.15_angstrom": {"La8": [7.76, 4.7, 3.8], "O38": [7.58, 9.06, 2.42], "O40": [7.28, 6.43, 2.27], "O66": [4.75, 3.55, 0.16], "O72": [5.23, 4.7, 4.59], "O74": [6.66, 3.52, 2.06], "O84": [4.03, 2.85, 3.0], "Al110": [5.1, 2.8, 1.64]}}, {"charge": "−1", "unpaired_electrons": 0, "lowest_of_the_charges_tried_at_fermi_levels": "above 1.13 eV", "formation_energy_in_r2scan_ev": 3.11, "correction_included_in_hse06_ev": 0.11, "bonds_of_the_added_Al": "O at 1.73, O at 1.73, O at 1.75, O at 1.78 Å", "unpaired_electrons_tried_in_either_method": [0], "starts": {"HSE06": 1, "r²SCAN": 7}, "largest_force_ev_per_angstrom": 0.03, "relaxed_positions_of_atoms_that_moved_over_0.15_angstrom": {"La13": [2.03, 1.7, 4.35], "O66": [4.8, 3.52, 0.22], "O84": [4.24, 2.93, 3.09]}}]}